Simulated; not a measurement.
{"formula": "C4H3N5", "space_group": "P2_1/c", "property": "Bader charges", "method": {"name": "r²SCAN+rVV10, with Bader's analysis of the density", "program": "our DFT code", "known_error": "In our tests on over 100 crystals, our DFT code's and VASP's mean charges of an element differed by 0.01 e in the median, and by about 0.3 e at most, in perchlorates, where our DFT code's match a calculation with all the electrons."}, "notes": ["Sites are numbered by element in the order of the structure's list, and are given only where an element's atoms differ by 0.05 e or more.", "A Bader charge is not an oxidation state: in a salt it's usually smaller, and in an alloy it also counts how the atoms share the space.", "Our own script averages the atoms' charges, and gives any maximum of the density on a bond between two like atoms of a non-metal or metalloid to those atoms.", "The remaining notes are on the crystal's structure and ground state.", "In a crystal of molecules, the gap in r²SCAN+rVV10 was typically 35 to 45% narrower than by G₀W₀ in our tests."], "values": {"mean_charges_e": {"C": 0.67, "H": 0.14, "N": -0.62}, "charges_of_unlike_sites_e": {"C1": 0.62, "C2": 1.59, "C3": 0.04, "C4": 0.43, "H1": 0.11, "H2": 0.14, "H3": 0.17, "N1": -1.27, "N2": -0.68, "N3": -0.94, "N4": -0.11, "N5": -0.09}, "mean_basin_volumes_Å3": {"C": 9.1, "H": 5.6, "N": 13.3}}, "structure": {"cell": {"a": 6.793, "b": 5.462, "c": 13.068, "beta": 99.42}, "sites": [["C", "4e", 0.149, 0.2293, 0.4019], ["C", "4e", 0.214, 0.1306, 0.2446], ["C", "4e", 0.2329, 0.008, 0.4449], ["C", "4e", 0.3096, 0.6544, 0.8826], ["H", "4e", 0.09, 0.1414, 0.9521], ["H", "4e", 0.2386, 0.5293, 0.0265], ["H", "4e", 0.3798, 0.6726, 0.4064], ["N", "4e", 0.1385, 0.207, 0.8038], ["N", "4e", 0.2277, 0.1418, 0.1442], ["N", "4e", 0.2977, 0.5874, 0.782], ["N", "4e", 0.3184, 0.5653, 0.6234], ["N", "4e", 0.3624, 0.7079, 0.704]], "relaxed_in": "r²SCAN+rVV10", "starting_structure": "a measured one from the Crystallography Open Database"}, "ground_state": {"method": "r²SCAN+rVV10", "program": "our DFT code", "energy_above_hull_meV_per_atom": 354, "magnetic_order": "none"}, "notes_on_the_results": {"notes": ["The remaining notes are on the crystal's structure and ground state.", "Its volume ends 7% smaller than in the measured structure from which it began. The calculation leaves out thermal and zero-point expansion."]}, "run_times": {"this_property": ["Our DFT code, r²SCAN+rVV10 single point with Bader charges (48 atoms, 105 k-points): 29 s on 16 vCPUs (AMD EPYC)."]}}